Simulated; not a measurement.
{"formula": "CeScGe", "space_group": "I4/mmm", "property": "magnetic moments under pressure", "method": {"name": "r²SCAN, from cells of slightly less and more volume with the shape and atoms relaxed, at 0 K", "program": "our DFT code", "known_error": "In our tests of r²SCAN on three strongly magnetic metals, the net moment's fall with pressure was within 12% of the measured one in two of them, but three times too small in YFe₂, and in 29 crystals whose d ln m/d ln V was 1 or more, another meta-GGA found no magnetic order in half, and typically differed by a factor of two in the rest."}, "notes": ["The remaining notes are on the crystal's structure and ground state.", "r²SCAN leaves the 4f electron of trivalent Ce at the Fermi level, which can make an insulator a metal. A partly filled 4f shell has several states in r²SCAN, and a calculation can end in one that is up to 0.1 eV per atom above the lowest.", "r²SCAN can give a metal moments that are too large, or that the real one lacks, and can choose the wrong order."], "caution": "Some of these results are doubtful; see the notes after them.", "structure": {"cell": {"a": 4.322, "c": 16.169}, "sites": [["Ce", "4e", 0, 0, 0.1794], ["Sc", "4c", 0, 0.5, 0], ["Ge", "4e", 0, 0, 0.3806]], "relaxed_in": "r²SCAN", "starting_structure": "a calculated one from the Materials Project"}, "values": {"log_moment_slope_with_log_volume": 0.41, "hydrostatic_bulk_modulus_GPa": 62.5}, "ground_state": {"method": "r²SCAN", "program": "our DFT code", "energy_above_hull_meV_per_atom": 1, "magnetic_order": "antiferromagnetic", "kind_of_order_is_decided_in_this_method": false}, "repeats": [{"of": "a calculation under pressure", "report": ["This is VASP's calculation of the response to pressure, in r²SCAN, after the crystal was relaxed again.", "Under pressure: with 2% less and more volume (steps of 0.02 in ln V), and the shape and atoms relaxed, in the same magnetic order, the pressure changes by +1.25 and −1.15 GPa, which is a bulk modulus of 60.1 GPa.", "The integral of the spin density's size, which is 0.53 μB per atom, changes by −1.58% when squeezed and by +1.65% when stretched, so d ln m/d ln V is 0.81.", "To allow for noise, this repeat takes a kink 1.5 times as large as a first run would. It may leave a strained cell's shape less fully relaxed."], "run_times": {"this_calculation": ["The learned potential PET-OMat, finite-difference Hessian to precondition DFT's relaxation, 4 runs (12 atoms): 7 to 9 s each on 4 vCPUs, summing to 31 s."]}}], "notes_on_the_results": {"notes": ["With 2% less and more volume (steps of 0.02 in ln V), and the shape and atoms relaxed, in the same magnetic order, the pressure changes by +1.29 and −1.21 GPa, which is a bulk modulus of 62.5 GPa. Each 1% of volume changes a by 0.34% and c by 0.31%.", "The integral of the spin density's size, which is 0.61 μB per atom, changes by −0.86% when squeezed and by +0.77% when stretched, so d ln m/d ln V is 0.41.", "Its elastic constants didn't settle whether the structure is mechanically stable, and these results are for it with its symmetry kept.", "The remaining notes are on the crystal's structure and ground state.", "The magnetic order is undecided, since the states that were compared may fill their orbitals differently."]}, "run_times": {"this_property": ["Our DFT code, r²SCAN relaxation in a fixed cell, 5 runs (12 atoms, 288 k-points, spin-polarised): from 55 s (1 step) to 1.9 min (3 steps) on 16 vCPUs (AMD EPYC), summing to 7.0 min."]}}